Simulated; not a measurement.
{"step": "CH2CH* → C2H2* + H*", "face": "NbSi₂(10-12)", "about": "Part of a network of reactions for the thermal atomic layer deposition of NbSi2 on itself. The slab was cut from the crystal at rev-vdW-DF2's lattice (a = 4.810, c = 6.607 Å), and is 7.6 Å thick, with its lowest 52% of atoms held and Si outermost. In rev-vdW-DF2 it had the lowest surface energy, by only 1 to 3%, of 24 endings of 6 low-index faces that aren't polar, each in its smallest cell, at chemical potentials midway between those of the film's equilibria with its two neighbouring solids. In rev-vdW-DF2's tests of this slab with Cl, CO and an adatom, a finer k-mesh than the energies' moved an energy of adsorption by up to 0.006 eV (0.5%), a wider cell (where the site was the same) by 0.01 eV (1.0%), and more held layers by 0.03 eV (2.5%), where the percentages are of those energies' mean size.", "method": "Plane-wave PAW DFT in our DFT code. rev-vdW-DF2 made the structures and vibrations, from starts that learned potentials proposed, and r²SCAN+rVV10, optB88-vdW and RPBE are single points on those structures. optB88-vdW is close kin to rev-vdW-DF2, so their agreement shows little, and RPBE has no dispersion, so it binds large fragments too weakly. A star marks what is adsorbed. Each fragment is alone in its cell on a clean face, where a film that grows is crowded and rough. Energies are electronic, with no zero-point energy unless they say so. The slab is Nb27Si60, with its lowest 45 atoms held, in a cell of 1.53 nm² by 22.5 Å, with a dipole correction. Its k-mesh is 2×2 shifted for structures and 3×3 shifted for energies, which are extrapolated from a Gaussian smearing of 0.2 eV. Each energy had a search for lower electronic states. rev-vdW-DF2's also tested for a magnet, and the other methods have spin only where it found one. Wavenumbers are with the slab held still, so by the reduced mass the stretch of a bond to one of its atoms is too low, by up to about half where that atom is much the lighter. Reactants and products are each at their lowest found, and apart, from runs that aren't among those timed here. Atoms count as bonded within 1.22 times the sum of their covalent radii plus 0.1 Å, and hollows of different stacking aren't told apart.", "search": "The learned potential PET-MAD began 18 scans and 40 guesses with the bonds half made, and refined the lowest, which it also tried at 24 other places. Another learned potential climbed from 32 copies of the lowest tops. A second search began from a low pose of CH2CH* that DFT had relaxed, and DFT also tried pulling that apart. DFT tried 3 of the lowest paths, and a lower one may exist. Moves between sites and conformers are taken to be faster than the step. One calculator jumped between all these structures, which is the likely cause of any warning on its trajectory's energy.", "known_errors": ["Against 15 barriers of small molecules on Ru, Rh, Ir and NiAl, derived from measurements (three are those of functionals that match molecular beams, one of them RPBE), the mean absolute error was 0.41 eV (46% of the mean size) in rev-vdW-DF2, 0.50 (55%) in r²SCAN+rVV10, 0.35 (39%) in optB88-vdW and 0.16 (18%) in RPBE. On average rev-vdW-DF2 put the 7 from the gas 0.56 eV (77%) too low, the 5 splittings on the surface 0.29 eV (31%) too low and the 3 recombinations 0.28 eV (22%) too high. In rev-vdW-DF2, 29 differences between them of over 0.2 eV (0.87 on average) were 58% off, and 86% had the right sign. So rev-vdW-DF2 missed our pass mark (0.2 eV and 25%, with differences under 50% off and 85% right in sign). RPBE met it. Trends between faces are barely tested. No measured case had a halogen, a precursor or a large ligand, or was on Mo or a silicide.", "A random 162 steps were searched again on PET-MAD alone, about three times as hard and from another seed. In rev-vdW-DF2 its top was over 0.1 eV lower (about 14% of a typical barrier) in 24, and that much higher in 11. Only 10 of the lower ones were converged saddles that lead to the products, and those were at most 0.5 eV lower.", "As a test of the program alone, VASP made r²SCAN+rVV10 single points on the same structures for 1099 steps of smaller fragments without spin. Its barriers differed from our DFT code's by a mean 0.004 eV (0.6% of their mean size), and by at most 0.03."], "outcome": "The top is a saddle that was converged on DFT's forces, with a negative curvature along its mode. DFT relaxations from its two sides gave the structures before and after it. Those could stop at 0.05 eV/Å, so either may be a shelf and no true minimum.", "top_above_the_reactants_eV": {"rev-vdW-DF2": 0.64, "r²SCAN+rVV10": 0.79, "optB88-vdW": 0.66, "RPBE": 0.78, "range": "0.15 eV, 21% of their mean size (0.15 eV without RPBE)"}, "reaction_energy_eV": {"rev-vdW-DF2": -0.1, "r²SCAN+rVV10": -0.14, "optB88-vdW": -0.12, "RPBE": -0.02, "range": "0.12 eV, of values near zero (0.04 eV without RPBE)", "signs": "too near zero to tell"}, "rates": {"about": "By transition-state theory, at kT/h over the highest in free energy of the top and the two sides, with no tunnelling, diffusion or count of equivalent paths. Where two fragments meet, a constant is per site, and is to be multiplied by both coverages. The adsorbate's atoms vibrate harmonically on a rigid slab, with imaginary modes and those under 50 cm⁻¹ raised to that, which understates the entropy of what is loosely bound.", "°C": [200, 300, 400], "forward": {"rev-vdW-DF2_zero_point_change_to_the_top_eV": -0.14, "rev-vdW-DF2_prefactor_over_the_top_at_300_°C_per_s": "3.9e+12", "log10_rate_constant_per_s": {"rev-vdW-DF2": [7.2, 8.1, 8.8], "r²SCAN+rVV10": [5.6, 6.8, 7.7], "optB88-vdW": [7.0, 8.0, 8.7], "RPBE": [5.8, 7.0, 7.8], "range": [1.6, 1.3, 1.1], "range_without_RPBE": [1.6, 1.3, 1.1]}}, "backward": {"rev-vdW-DF2_zero_point_change_to_the_top_eV": -0.03, "rev-vdW-DF2_prefactor_over_the_top_at_300_°C_per_s": "7.6e+12", "log10_rate_constant_per_s": {"rev-vdW-DF2": [5.3, 6.6, 7.6], "r²SCAN+rVV10": [3.2, 4.9, 6.2], "optB88-vdW": [4.8, 6.3, 7.3], "RPBE": [4.7, 6.1, 7.2], "range": [2.1, 1.7, 1.4], "range_without_RPBE": [2.1, 1.7, 1.4]}}}, "in_rev-vdW-DF2": {"apart": {"CH2CH*": "C to 1 Nb and 1 Si (×2)", "C2H2*": "C to 1 Nb and 1 Si (×2)", "H*": "H to 1 Nb and 1 Si"}, "along_the_path": {"before": {"eV_against_the_top_on_the_structures_mesh": -0.07, "parting_C3–H5_Å": 1.19, "bonded": "C to 1 Nb and 1 Si (×2); H to 1 Nb"}, "top": {"eV_against_the_top_on_the_structures_mesh": 0.0, "parting_C3–H5_Å": 1.47, "bonded": "C to 1 Nb and 1 Si (×2); H to 1 Nb"}, "after": {"eV_against_the_top_on_the_structures_mesh": -0.47, "parting_C3–H5_Å": 2.39, "bonded": "C to 1 Nb and 1 Si (×2); H to 2 Nb"}}, "at_the_top": {"bonds_to_the_slab_Å": {"C1–Si(s)": [1.85], "C1–Nb(s)": [2.38], "C3–Si(s)": [1.94], "C3–Nb(s)": [2.38], "H5–Nb(s)": [1.91]}, "own_bonds_Å": {"C1–H2": 1.1, "C1–C3": 1.43, "C3–H4": 1.1}, "bader_charge_e": -1.68, "bader_charges_e": {"C1": -0.91, "H2": 0.04, "C3": -0.72, "H4": 0.07, "H5": -0.16}, "work_function_eV": {"clean": 4.98, "with_it": 4.7}, "d_band_centre_of_the_bonded_atoms_when_clean_eV": 0.61, "largest_move_of_a_slab_atom_Å": 0.13, "wavenumbers_cm-1": "727i 285 317 395 514 605 701 744 953 1041 1175 1214 1492 2997 3010", "structure_Å": "C1 0.00 0.00 0.85; H2 -0.88 0.26 1.46; C3 0.64 -1.26 1.09; H4 0.50 -1.76 2.06; H5 -0.14 -2.35 0.50; Nb(s) -0.26 -1.33 -1.11; Si(s) 0.67 1.24 -0.35; Si(s) 2.20 -1.79 0.07"}}, "run_times": ["a search for a fragment's poses with the learned potential PET-MAD (92 atoms): 161 s on 16 vCPUs (AMD EPYC).", "a search for a step's saddles with the learned potential PET-MAD, 2 runs (92 atoms): 769 to 854 s each on 16 vCPUs (AMD EPYC).", "rev-vdW-DF2 search for a saddle and its ends in our DFT code, with the learned potential PET-MAD choosing the steps, 3 runs (92 atoms): 554 to 1,078 s each on 16 vCPUs (AMD EPYC).", "rev-vdW-DF2 relaxation of a slab in our DFT code (87 atoms): 33 s on 16 vCPUs (AMD EPYC).", "rev-vdW-DF2 single point on a slab in our DFT code, with a search for lower electronic states, 3 runs (87 to 92 atoms): 16 to 177 s each on 16 vCPUs (AMD EPYC).", "r²SCAN+rVV10 single point on a slab in our DFT code, with a search for lower electronic states, 2 runs (87 to 92 atoms): 126 to 152 s each on 16 vCPUs (AMD EPYC).", "optB88-vdW single point on a slab in our DFT code, with a search for lower electronic states, 2 runs (87 to 92 atoms): 36 to 48 s each on 16 vCPUs (AMD EPYC).", "RPBE single point on a slab in our DFT code, with a search for lower electronic states, 2 runs (87 to 92 atoms): 31 to 64 s each on 16 vCPUs (AMD EPYC, Intel Xeon).", "searches for saddles and their ends with a learned potential, and not DFT (92 atoms): 26 s on one shared H100.", "rev-vdW-DF2 force constants of an adsorbate by finite differences in our DFT code (92 atoms): 876 s on 16 vCPUs (Intel Xeon)."]}